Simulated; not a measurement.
{"formula": "Sc3Pd3Al2", "space_group": "P6_3/mcm", "property": "Bader charges", "method": {"name": "r²SCAN, with Bader's analysis of the density", "program": "our DFT code", "known_error": "In our tests on over 100 crystals, our DFT code's and VASP's mean charges of an element differed by 0.01 e in the median, and by about 0.3 e at most, in perchlorates, where our DFT code's match a calculation with all the electrons."}, "notes": ["A Bader charge is not an oxidation state: in a salt it's usually smaller, and in an alloy it also counts how the atoms share the space.", "Our own script averages the atoms' charges, and gives any maximum of the density on a bond between two like atoms of a non-metal or metalloid to those atoms.", "Electrons between the atoms, as in an electride, count as an atom's unless the density has a maximum there."], "structure": {"cell": {"a": 7.788, "c": 5.36}, "sites": [["Sc", "6g", 0.255, 0, 0.25], ["Pd", "6g", 0.5967, 0, 0.25], ["Al", "4d", "1/3", "2/3", 0]], "relaxed_in": "r²SCAN", "starting_structure": "a calculated one from the Alexandria database"}, "values": {"mean_charges_e": {"Sc": 1.41, "Pd": -2.17, "Al": 1.13}, "mean_basin_volumes_Å3": {"Sc": 12.9, "Pd": 27.1, "Al": 10.4}}, "ground_state": {"method": "r²SCAN", "program": "our DFT code", "energy_above_hull_meV_per_atom": 44, "magnetic_order": "none"}, "run_times": {"this_property": ["Our DFT code, r²SCAN single point with Bader charges (16 atoms, 441 k-points): 40 s on 4 vCPUs (AMD EPYC)."]}}